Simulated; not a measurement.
{"series": "Guests making the same hops into vacancies of amorphous Ni₆₀Nb₄₀, in which only the guest changes", "guest": "V", "host": "amorphous Ni₆₀Nb₄₀", "what": "One V atom on a site of Nb or Ni, hopping into a vacancy of that site's element beside it. A real glass needn't diffuse by vacancies, which can close up, above all when it's warm.", "method": "Plane-wave PAW DFT in our DFT code, in neutral cells at the host's own lattice, with a Gaussian smearing of 0.1 eV and no vibrational terms. r²SCAN relaxed the atoms to about 0.025 eV/Å, and ran climbing-image elastic bands to 0.06, at the one k-point (¼, ¼, ¼) and without the program's default test that a top has only one unstable direction. Its energies are single points with a search for lower electronic states, on a shifted 2×2×2 mesh, with a smooth cutoff centred on 510 eV, and are extrapolated to no smearing. PBEsol and RPBE have the same structures, scaled to the host's volume in that functional, with no relaxation or search of their own, so a very low barrier can come out negative. They start from r²SCAN's state, or for a foreign guest from V to Ni afresh, with a moment on it.", "search": "The learned potential PET-MAD-S 1.6 tried 96 random vacancies, each with up to three of its nearest like atoms. 64 stayed open at both ends of a hop with a barrier, and each took its easiest such hop. r²SCAN ran 12 of them for the host's own atom, and these are among those that it confirmed. So they aren't a fair sample of all its sites, and probably favour that atom over a guest. A guest starts from that atom's band. The potential also relaxed three bowed paths for it, and r²SCAN ran the lowest that went another way, if that was about as low. Other neighbours' hops, and the vacancy's way back round the guest, weren't tried.", "definitions": "The substitution energy is that of exchanging a host atom for the guest, with both elements as reservoirs. It and the binding count from any lower state to which the host relaxed once its atom was put back (host_settled_by_eV). A vacancy's formation energy is against its own element too. The binding is positive where the guest makes the vacancy cheaper to form. The barrier is the path's top over its start. The activation over the host's own atom is the guest's barrier, less that atom's on the same hop and less the binding. An element's reference is its crystal, relaxed in each functional: body-centred cubic V; body-centred cubic Nb; face-centred cubic Ni (μB an atom: 0.7 in r²SCAN, 0.6 in PBEsol, 0.7 in RPBE). A rate is (kT/h) exp(−barrier/kT), with that prefactor assumed, for a guest that is already at the start. It ignores the hop back, and so is no rate of diffusion. Neighbours lie within 0.45 Å of the sum of the two covalent radii. Charges and volumes are Bader's, and are null where the program warned of unstable basins at or beside the guest, and for Be, whose charges proved erratic. Moments are Hirshfeld's, and in a host that is otherwise no magnet a small one on the cell alone may be an artefact. atoms_near lists those within 3.6 Å of the guest, by their x, y and z from it in Å. band is at the one k-point, and gives each image's distance of the guest from its start in Å, and its energy in eV. Of the other bands, an unfinished one was usually stopped as too high, so its top is no saddle, and one to no well ends under 0.05 eV below its top. band's_warnings are the program's own codes. estimated_change_at_a_relaxed_volume_eV comes from the pressures and the bulk modulus, and isn't included in any value.", "lab_check": "This missed its check. In 14 cases in glasses of metals alone, changes between guests in the main method's mean activation over the host's own atom were set against those in measured activation energies of diffusion (Hahn et al., 1987; Dörner and Mehrer, 1991; Sharma et al., 1994; Faupel et al., 2003). They were off by a mean of 0.28 eV, or 99% of their measured size, and 3 of the 6 over 0.3 eV had the right sign. No barrier, binding, substitution energy or vacancy's energy was checked by itself.", "known_errors": "Sites differ, and one guest's barriers in one host scatter by a median 60% of their mean. A missed path leaves a barrier too high. Twice as many bowed paths from another seed moved 48 barriers by a mean of 0.000 eV (0.0% of their mean size). Going from the one k-point to the mesh moved 1309 barriers of voids and vacancies by a mean of 0.05 eV (5% of their mean size), and a 3×3×3 mesh then moved 16 voids' barriers by a mean of 0.02 eV (1% of their mean size). VASP's r²SCAN, on the same structures, differed from 23 barriers by a mean of 0.005 eV (0.5% of their mean size). The test of a top's order left 13 voids' barriers unchanged, 12 of them in metallic glasses. Three more, in trial cells of nitrides, gave no comparison, as the repeat found a lower start. No larger cell was tried.", "the_host": {"cells": "3 periodic cells with no surface, chosen from four or five for a low energy and no strong Bragg peak, though so small a cell can be partly ordered or demixed. Learned potentials quenched them from the melt (NEP89, under 1 GPa, at about 1, 2 and 6 K/ps). The learned PET-MAD-S 1.6 annealed each briefly and kept whichever of 580 or more local disturbances, swaps of unlike atoms among them, lowered it, and r²SCAN relaxed it to about zero stress. Such a glass can still settle further, and a deposited film can be more porous, less pure or crystalline.", "atoms_in_a_cell": {"Nb": 40, "Ni": 60}, "in_r²SCAN_without_spin": {"density_g_cm3": 8.9, "one_cell's_rough_bulk_modulus_GPa": 210, "states_at_the_Fermi_level_per_eV_and_atom": 0.9, "mean_Bader_charges_e": {"Nb": 0.94, "Ni": -0.62}}}, "over_the_hops": {"on_Nb_sites": {"substitution_energy_eV": {"count": 2, "mean": {"r²SCAN": 0.24, "PBEsol": 0.44, "RPBE": 0.36}, "r²SCAN's_range": [0.24, 0.25], "r²SCAN's_standard_error": 0.0, "methods'_agreement_beyond_0.05_eV": {"on_each_member's_sign": {"agree": 2, "disagree": 0}, "on_each_pair's_order": {"agree": 0, "disagree": 0, "too_close_to_tell": 1}}}, "binding_to_the_vacancy_eV": {"count": 2, "mean": {"r²SCAN": -0.14, "PBEsol": -0.09, "RPBE": -0.08}, "r²SCAN's_range": [-0.19, -0.1], "r²SCAN's_standard_error": 0.05, "methods'_agreement_beyond_0.05_eV": {"on_each_member's_sign": {"agree": 2, "disagree": 0}, "on_each_pair's_order": {"agree": 0, "disagree": 0, "too_close_to_tell": 1}}}, "barrier_eV": {"count": 2, "mean": {"r²SCAN": 0.75, "PBEsol": 0.87, "RPBE": 0.81}, "r²SCAN's_range": [0.65, 0.86], "r²SCAN's_standard_error": 0.1, "methods'_agreement_beyond_0.05_eV": {"on_each_member's_sign": {"agree": 2, "disagree": 0}, "on_each_pair's_order": {"agree": 1, "disagree": 0}}}, "activation_over_the_host's_own_atom_eV": {"count": 2, "mean": {"r²SCAN": 0.1, "PBEsol": 0.1, "RPBE": 0.04}, "r²SCAN's_range": [0.07, 0.12], "r²SCAN's_standard_error": 0.03, "methods'_agreement_beyond_0.05_eV": {"on_each_member's_sign": {"agree": 1, "disagree": 0, "too_close_to_tell": 1}, "on_each_pair's_order": {"agree": 1, "disagree": 0}}}}, "on_Ni_sites": {"substitution_energy_eV": {"count": 2, "mean": {"r²SCAN": 0.71, "PBEsol": 0.82, "RPBE": 0.75}, "r²SCAN's_range": [0.63, 0.79], "r²SCAN's_standard_error": 0.08, "methods'_agreement_beyond_0.05_eV": {"on_each_member's_sign": {"agree": 2, "disagree": 0}, "on_each_pair's_order": {"agree": 1, "disagree": 0}}}, "binding_to_the_vacancy_eV": null, "barrier_eV": null, "activation_over_the_host's_own_atom_eV": null}}, "hops": [{"hop": 1, "cell": 1, "between_sites_of": "Nb", "barrier_eV": {"r²SCAN": 0.86, "PBEsol": 0.99, "RPBE": 0.94}, "end_over_start_eV": {"r²SCAN": -0.39, "PBEsol": -0.36, "RPBE": -0.21}, "substitution_energy_eV": {"r²SCAN": 0.25, "PBEsol": 0.45, "RPBE": 0.38}, "binding_to_the_vacancy_eV": {"r²SCAN": -0.1, "PBEsol": -0.11, "RPBE": -0.07}, "activation_over_the_host's_own_atom_eV": {"r²SCAN": 0.12, "PBEsol": 0.21, "RPBE": 0.1}, "barrier_of_the_host's_own_atom_eV": {"r²SCAN": 0.83, "PBEsol": 0.89, "RPBE": 0.91}, "vacancy's_formation_energy_with_no_guest_eV": {"r²SCAN": 2.83, "PBEsol": 2.92, "RPBE": 2.54}, "log10_of_the_hop's_rate_per_s": {"100 °C": {"r²SCAN": 1.3, "PBEsol": -0.5, "RPBE": 0.2, "spread": 1.8}, "400 °C": {"r²SCAN": 6.7, "PBEsol": 5.7, "RPBE": 6.1, "spread": 1.0}}, "in_r²SCAN": {"with_no_vacancy": {"distance_from_the_site_Å": 0.1, "neighbours": {"Nb": {"count": 8, "shortest_Å": 2.81, "mean_Å": 2.97}, "Ni": {"count": 7, "shortest_Å": 2.68, "mean_Å": 2.86}}, "charge_e": 0.69, "volume_Å³": 12.7, "moment_μB": 1.8, "cell's_moment_μB": 2.1, "moment's_size_in_each_method_μB": {"r²SCAN": 1.8, "PBEsol": 0.3, "RPBE": 1.3}}, "at_the_start": {"neighbours": {"Nb": {"count": 7, "shortest_Å": 2.75, "mean_Å": 2.97}, "Ni": {"count": 8, "shortest_Å": 2.68, "mean_Å": 2.88}}, "charge_e": 0.74, "volume_Å³": 12.8, "moment_μB": 1.9, "cell's_moment_μB": 1.7, "moment's_size_in_each_method_μB": {"r²SCAN": 1.9, "PBEsol": 0.5, "RPBE": 1.5}, "atoms_near": "Ni 2.14 -0.66 1.47; Ni -1.83 1.57 -1.22; Nb 0.50 0.82 -2.58; Nb -0.21 -2.16 1.76; Ni -1.58 -0.67 -2.26; Ni 1.44 -2.44 -0.15; Ni 2.28 1.60 -0.68; Nb -2.83 -0.50 0.05; Nb -1.68 1.98 1.42; Ni 0.55 -1.80 -2.29; Nb 1.53 1.94 1.67; Ni 0.37 0.25 2.98; Ni -1.83 -0.34 2.51; Nb -1.21 -2.81 -0.82; Nb -0.11 3.24 -0.29"}, "at_the_top": {"neighbours": {"Nb": {"count": 5, "shortest_Å": 2.74, "mean_Å": 3.19}, "Ni": {"count": 4, "shortest_Å": 2.46, "mean_Å": 2.53}}, "charge_e": 0.84, "volume_Å³": 14.2, "moment_μB": 2.1, "cell's_moment_μB": 2.3, "moment's_size_in_each_method_μB": {"r²SCAN": 2.1, "PBEsol": 1.4, "RPBE": 1.8}, "atoms_near": "Ni 0.97 -0.75 2.13; Ni 0.27 -2.48 0.38; Ni 1.26 2.17 -0.44; Ni -0.64 -1.73 -1.84; Nb -0.91 1.01 -2.38; Nb 0.38 1.94 2.09; Nb -1.37 -1.97 2.25; Ni 2.67 -1.86 0.83; Ni 1.59 -2.47 -1.64; Ni 1.68 1.33 -2.73; Nb -1.36 3.20 0.14; Ni -2.84 -0.61 -2.00; Ni -0.83 0.29 3.47; Nb 3.27 0.62 1.35"}, "moving_most_across_the_top": "the guest", "at_the_end": {"neighbours": {"Nb": {"count": 4, "shortest_Å": 2.79, "mean_Å": 3.04}, "Ni": {"count": 9, "shortest_Å": 2.52, "mean_Å": 2.68}}, "charge_e": 0.91, "volume_Å³": 12.1, "moment_μB": 1.7, "cell's_moment_μB": 2.0, "moment's_size_in_each_method_μB": {"r²SCAN": 1.7, "PBEsol": 0.8, "RPBE": 1.3}}, "jump_Å": 2.91, "neighbours_left_behind": 9, "other_atoms_that_moved_over_1_Å": [], "band": [[0.0, 0.0], [0.1, 0.06], [0.3, 0.17], [0.5, 0.41], [1.3, 0.79], [1.9, 0.44], [2.5, -0.04], [2.7, -0.19], [2.9, -0.35], [2.9, -0.42]], "moved_with_spin": true, "rise_in_the_cell's_pressure_from_start_to_top_GPa": 0.36, "estimated_change_at_a_relaxed_volume_eV": {"barrier": 0.02}}}, {"hop": 2, "cell": 1, "between_sites_of": "Nb", "barrier_eV": {"r²SCAN": 0.65, "PBEsol": 0.75, "RPBE": 0.67}, "end_over_start_eV": {"r²SCAN": -0.13, "PBEsol": -0.12, "RPBE": -0.15}, "substitution_energy_eV": {"r²SCAN": 0.24, "PBEsol": 0.42, "RPBE": 0.34}, "binding_to_the_vacancy_eV": {"r²SCAN": -0.19, "PBEsol": -0.07, "RPBE": -0.1}, "activation_over_the_host's_own_atom_eV": {"r²SCAN": 0.07, "PBEsol": -0.01, "RPBE": -0.01}, "barrier_of_the_host's_own_atom_eV": {"r²SCAN": 0.77, "PBEsol": 0.83, "RPBE": 0.78}, "vacancy's_formation_energy_with_no_guest_eV": {"r²SCAN": 2.2, "PBEsol": 2.27, "RPBE": 2.02}, "log10_of_the_hop's_rate_per_s": {"100 °C": {"r²SCAN": 4.1, "PBEsol": 2.8, "RPBE": 3.9, "spread": 1.3}, "400 °C": {"r²SCAN": 8.3, "PBEsol": 7.6, "RPBE": 8.1, "spread": 0.7}}, "in_r²SCAN": {"with_no_vacancy": {"distance_from_the_site_Å": 0.0, "neighbours": {"Nb": {"count": 5, "shortest_Å": 2.65, "mean_Å": 2.98}, "Ni": {"count": 11, "shortest_Å": 2.44, "mean_Å": 2.8}}, "charge_e": 0.93, "volume_Å³": 11.2, "moment_μB": 1.5, "cell's_moment_μB": 2.2, "moment's_size_in_each_method_μB": {"r²SCAN": 1.5, "PBEsol": 0.5, "RPBE": 1.1}}, "at_the_start": {"neighbours": {"Nb": {"count": 4, "shortest_Å": 2.61, "mean_Å": 3.0}, "Ni": {"count": 11, "shortest_Å": 2.43, "mean_Å": 2.75}}, "charge_e": 0.97, "volume_Å³": 11.1, "moment_μB": 1.4, "cell's_moment_μB": 1.1, "moment's_size_in_each_method_μB": {"r²SCAN": 1.4, "PBEsol": 0.0, "RPBE": 0.6}, "atoms_near": "Ni 0.26 -1.99 -1.38; Ni 1.66 0.23 -1.80; Nb -2.57 0.07 0.46; Ni 1.51 -0.31 2.11; Ni -0.83 -0.47 2.43; Ni -1.35 -2.19 0.84; Ni 2.16 -1.74 -0.09; Ni 1.04 2.57 -0.02; Ni -1.39 2.42 -0.19; Nb -0.39 2.06 2.05; Ni -0.39 -0.15 -2.92; Ni -2.06 -1.46 -1.53; Nb 2.98 0.62 0.36; Ni -2.22 1.07 -2.03; Nb 0.26 2.37 -2.42"}, "at_the_top": {"neighbours": {"Nb": {"count": 4, "shortest_Å": 2.85, "mean_Å": 3.24}, "Ni": {"count": 8, "shortest_Å": 2.29, "mean_Å": 2.62}}, "charge_e": 1.02, "volume_Å³": 11.9, "moment_μB": 1.3, "cell's_moment_μB": 1.0, "moment's_size_in_each_method_μB": {"r²SCAN": 1.3, "PBEsol": 0.0, "RPBE": 0.8}, "atoms_near": "Ni 0.26 -0.76 -2.15; Ni 2.15 -0.63 -0.69; Ni -0.96 0.61 2.07; Ni -1.90 -1.23 0.79; Ni 1.42 0.94 1.73; Nb -2.55 1.26 -0.05; Ni -2.10 -0.21 -2.00; Ni 1.48 1.41 -2.27; Ni 0.85 -2.93 -0.69; Nb -1.49 -2.60 -1.29; Nb 2.84 1.79 -0.17; Ni -0.58 -3.16 1.33; Nb -0.45 3.13 1.47"}, "moving_most_across_the_top": "the guest", "at_the_end": {"neighbours": {"Nb": {"count": 4, "shortest_Å": 2.83, "mean_Å": 3.08}, "Ni": {"count": 9, "shortest_Å": 2.36, "mean_Å": 2.59}}, "charge_e": 0.98, "volume_Å³": 10.9, "moment_μB": 0.9, "cell's_moment_μB": 0.9, "moment's_size_in_each_method_μB": {"r²SCAN": 0.9, "PBEsol": 0.0, "RPBE": 0.0}}, "jump_Å": 2.72, "neighbours_left_behind": 10, "other_atoms_that_moved_over_1_Å": [], "band": [[0.0, 0.0], [0.1, 0.05], [0.7, 0.4], [1.3, 0.62], [2.0, 0.39], [2.5, 0.01], [2.7, -0.16]], "moved_with_spin": true, "rise_in_the_cell's_pressure_from_start_to_top_GPa": 0.6, "estimated_change_at_a_relaxed_volume_eV": {"barrier": 0.05}}}, {"hop": 3, "cell": 2, "between_sites_of": "Ni", "no_barrier": "From both sites the guest relaxed to within 1 Å of one place, so it makes no hop between them.", "no_binding": "The guest's places with and without the vacancy are 2.4 Å apart, so the difference between two sites would count as binding.", "doubts": ["At the start, the guest lies over 1 Å from its place in the hop of the host's own atom."], "substitution_energy_eV": {"r²SCAN": 0.63, "PBEsol": 0.7, "RPBE": 0.63}, "barrier_of_the_host's_own_atom_eV": {"r²SCAN": 0.36, "PBEsol": 0.36, "RPBE": 0.3}, "vacancy's_formation_energy_with_no_guest_eV": {"r²SCAN": 2.02, "PBEsol": 2.16, "RPBE": 1.91}, "in_r²SCAN": {"with_no_vacancy": {"distance_from_the_site_Å": 0.2, "neighbours": {"Nb": {"count": 6, "shortest_Å": 2.48, "mean_Å": 2.83}, "Ni": {"count": 6, "shortest_Å": 2.38, "mean_Å": 2.57}}, "charge_e": 0.52, "volume_Å³": 11.5, "moment_μB": 0.0}, "at_the_start": {"neighbours": {"Nb": {"count": 6, "shortest_Å": 2.76, "mean_Å": 2.93}, "Ni": {"count": 7, "shortest_Å": 2.38, "mean_Å": 2.52}}, "charge_e": 0.76, "volume_Å³": 10.8, "moment_μB": 1.1, "cell's_moment_μB": 1.8, "moment's_size_in_each_method_μB": {"r²SCAN": 1.1, "PBEsol": 0.0, "RPBE": 0.2}, "atoms_near": "Ni 2.22 0.36 0.78; Ni -1.53 1.81 -0.47; Ni 0.32 2.29 0.95; Ni -0.37 -1.76 -1.77; Ni -0.81 -2.39 0.56; Ni 1.09 1.99 -1.28; Ni 0.73 -1.20 2.21; Nb -2.62 -0.76 -0.43; Nb -1.74 0.39 2.16; Nb 1.75 -2.24 -0.02; Nb 2.03 -0.35 -2.01; Nb -0.69 0.78 -2.72; Nb 0.57 1.14 3.13"}}}, {"hop": 4, "cell": 3, "between_sites_of": "Ni", "no_barrier": "The guest hardly rests at its start, as its path rises by under 0.05 eV, on the band or in the single points.", "no_binding": "The pair falls from its start with hardly any barrier, so that is no resting place.", "substitution_energy_eV": {"r²SCAN": 0.79, "PBEsol": 0.94, "RPBE": 0.88}, "barrier_of_the_host's_own_atom_eV": {"r²SCAN": 0.3, "PBEsol": 0.25, "RPBE": 0.17}, "vacancy's_formation_energy_with_no_guest_eV": {"r²SCAN": 1.45, "PBEsol": 1.59, "RPBE": 1.39}, "in_r²SCAN": {"with_no_vacancy": {"distance_from_the_site_Å": 0.1, "neighbours": {"Nb": {"count": 8, "shortest_Å": 2.5, "mean_Å": 2.88}, "Ni": {"count": 4, "shortest_Å": 2.34, "mean_Å": 2.54}}, "charge_e": 0.41, "volume_Å³": 12.0, "moment_μB": 1.1, "cell's_moment_μB": 1.6, "moment's_size_in_each_method_μB": {"r²SCAN": 1.1, "PBEsol": 0.0, "RPBE": 0.5}}, "at_the_start": {"neighbours": {"Nb": {"count": 7, "shortest_Å": 2.52, "mean_Å": 2.83}, "Ni": {"count": 4, "shortest_Å": 2.22, "mean_Å": 2.59}}, "charge_e": 0.42, "volume_Å³": 12.2, "moment_μB": 0.0, "atoms_near": "Ni -0.45 -0.94 1.96; Ni -1.95 0.00 -1.56; Nb 0.40 1.71 1.80; Nb 0.15 1.53 -2.08; Nb 0.25 -2.02 -1.62; Ni -1.47 2.31 -0.35; Nb 2.10 -0.93 1.57; Ni 2.43 -0.78 -1.35; Nb -2.30 -1.79 0.20; Nb 2.55 1.49 -0.40; Nb 0.10 -3.30 0.96; Ni 0.91 3.48 -0.01"}}}], "run_times": ["r²SCAN relaxations and elastic bands in our DFT code, for a hop into a vacancy, 4 runs (99 atoms): 28 to 43 s each on one H200.", "searches for lower electronic states, and single points in r²SCAN, PBEsol and RPBE, in our DFT code, 7 runs (99 to 100 atoms): 40 to 126 s each on one H200.", "a search for paths on the learned potential PET-MAD-S 1.6, 4 runs (99 atoms): 427 to 576 s each on 4 vCPUs (AMD EPYC, Intel Xeon).", "r²SCAN relaxations and elastic bands in our DFT code, for a hop into a vacancy, 4 runs (99 atoms): 28 to 133 s each on one H100.", "searches for lower electronic states, and single points in r²SCAN, PBEsol and RPBE, in our DFT code, 8 runs (99 to 100 atoms): 40 to 159 s each on one H100.", "r²SCAN relaxations in our DFT code, of a guest on the host's site, 4 runs (100 atoms): 388 to 665 s each on 8 vCPUs (AMD EPYC 9755).", "r²SCAN relaxation of an element's crystal in our DFT code, 3 runs (1 atoms): 7 to 10 s each on 8 vCPUs (AMD EPYC).", "PBEsol relaxation of an element's crystal in our DFT code, 3 runs (1 atoms): 7 to 8 s each on 8 vCPUs (AMD EPYC).", "RPBE relaxation of an element's crystal in our DFT code, 3 runs (1 atoms): 6 to 8 s each on 8 vCPUs (AMD EPYC)."]}